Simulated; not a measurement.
{"formula": "Mg12RhIn3", "space_group": "P4/mmm", "property": "optical response and colour of a metal", "method": {"name": "r²SCAN", "program": "dft", "known_error": "In our tests on 21 metals, its reflectance near 633 nm missed the measured one by 4 percentage points in the median, but by 19 to 28 in copper, TiN and AuAl₂, and in an earlier test by 38 in VN."}, "notes": ["The spectrum is that of independent particles, without local fields or spin–orbit coupling. The free electrons' damping isn't calculated, but taken as 0.1 eV. The transitions between bands are smeared by 0.1 eV, and their lifetimes, which would smooth peaks and dips, are left out.", "A reflectance is a flat surface's at normal incidence, and the colour is that of its mirror reflection in daylight. They and ε are means over polarisations. The film is free-standing and has that mean ε, and the sunlight is AM1.5G. The sphere is far smaller than the wavelength, and a value for a range is a mean over photon energy.", "The lowest plasmon is taken as the first energy at which ε₁ rises through zero with an ε₂ under 2, or under 5 if that zero is sharp. The strongest peak of energy loss can lie far higher. Over 8 eV ε₁ often grazes zero, so the plasmon can be many eV wide, and another zero could have counted. Its energy hasn't been tested against measurement."], "structure": {"cell": {"a": 4.404, "c": 17.282}, "sites": [["Mg", "1a", 0, 0, 0], ["Mg", "1b", 0, 0, 0.5], ["Mg", "2g", 0, 0, 0.2386], ["Mg", "4i", 0, 0.5, 0.1065], ["Mg", "4i", 0, 0.5, 0.3696], ["Rh", "1c", 0.5, 0.5, 0], ["In", "1d", 0.5, 0.5, 0.5], ["In", "2h", 0.5, 0.5, 0.2397]], "relaxed_in": "r²SCAN", "starting_structure": "a calculated one from the Alexandria database"}, "values": {"unscreened_plasma_energy_of_free_electrons_eV": 6.11, "least_unscreened_plasma_energy_over_polarisations_eV": 5.57, "polarisation_of_plasmon_and_onset": "across c", "lowest_plasmon_eV": 11.91, "interband_onset_eV": null, "reflectance_percent": {"450 nm": 77, "550 nm": 78, "633 nm": 80, "650 nm": 81}, "permittivity_at_633_nm": {"ε1": -23, "ε2": 17}, "interband_ε2": {"0.5 eV": 111, "0.75 eV": 54, "1 eV": 47, "1.25 eV": 41, "1.5 eV": 33, "2 eV": 16, "3 eV": 7.9, "5 eV": 1.7}, "plasmonic_quality_−ε1/ε2_at_633_nm": 1.4, "colour_CIELAB": {"L*": 91, "a*": 1, "b*": 1, "C*": 1}, "sunlight_absorbed_by_an_opaque_piece_percent": 19, "daylight_through_a_10_nm_film_percent": 21, "width_of_hyperbolic_range_eV": 0.0, "absorption_of_a_small_sphere_in_water_um2_per_um3": {"400 to 700 nm": 10, "700 to 1350 nm": 2.2}, "mean_interband_ε2_from_800_to_2500_nm": 51}, "ground_state": {"method": "r²SCAN", "program": "dft", "energy_above_hull_meV_per_atom": 40, "magnetic_order": "none"}, "notes_on_the_results": {"notes": ["The free electrons' plasma energy is 6.11 eV (6.4 across c and 5.6 along c). The plasmon is given for light polarised across c, where the crystal conducts best. With the transitions between bands, the lowest plasmon lies at 11.91 eV, where that polarisation's ε₁ rises through zero and ε₂, with the free electrons' part, is 0.21.", "For light polarised across c, the ε₂ of the transitions between bands is already over 1 at 0.3 eV, the lowest energy that is looked at, so no onset is given. A clear window, in which it stays under 1 just above the plasmon, is looked for only where the plasmon lies under 5 eV.", "The absorption of a small sphere of it in water has no strong, clear peak between 0.5 and 5 eV, but rises to 201 μm² per μm³ by 5 eV. The sphere's plasmon needs ε₁ near −3.5 and a small ε₂."]}, "run_times": {"this_property": ["r²SCAN single point with independent-particle optics (16 atoms, 196 k-points, 98-point k-mesh for the optics, 194 bands, k·p interpolation between the k-points): 1.8 min on 4 vCPUs (AMD EPYC)."]}}